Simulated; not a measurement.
{"formula": "NbS2Cl2", "space_group": "C2/m", "property": "electric field gradients and quadrupole couplings", "method": {"name": "r²SCAN+rVV10", "program": "dft", "known_error": "In our tests on 74 crystals, 83 quadrupole couplings of various elements lay typically 10% from the measured ones, and within 25% four times in five, though small ones can be far off."}, "notes": ["The gradients are for atoms at rest. Vzz is the tensor's principal value of largest size. A coupling is the size of eQVzz/h, for the isotope's tabulated quadrupole moment Q (Stone, IAEA, INDC(NDS)-0833, 2021). A site's number counts its element's sites in the structure's order.", "The remaining notes are on the crystal's structure and ground state.", "The gap in r²SCAN+rVV10 is typically 20 to 30% too narrow, by our tests."], "caution": "Some of these results are doubtful; see the notes after them.", "values": {"sites": {"Nb": {"Vzz_1e21_V_per_m2": 6.15, "asymmetry": 0.26, "isotope": "93Nb", "quadrupole_coupling_size_MHz": 47.6, "highest_NQR_line_MHz": 7.88}, "S1": {"Vzz_1e21_V_per_m2": 18.3, "asymmetry": 0.18, "isotope": "33S", "quadrupole_coupling_size_MHz": 30.6, "highest_NQR_line_MHz": 15.4}, "S2": {"Vzz_1e21_V_per_m2": 19.4, "asymmetry": 0.16, "isotope": "33S", "quadrupole_coupling_size_MHz": 32.6, "highest_NQR_line_MHz": 16.4}, "Cl": {"Vzz_1e21_V_per_m2": -11.8, "asymmetry": 0.92, "Vzz_axis": "at 87° to its shortest bond (to Nb)", "isotope": "35Cl", "quadrupole_coupling_size_MHz": 23.3, "highest_NQR_line_MHz": 13.2}}}, "structure": {"cell": {"a": 6.258, "b": 11.107, "c": 6.666, "beta": 110.84}, "sites": [["Nb", "4g", 0, 0.129, 0], ["S", "4i", 0.1513, 0, 0.326], ["S", "4i", 0.3448, 0, 0.1413], ["Cl", "8j", 0.2235, 0.2075, 0.769]], "relaxed_in": "r²SCAN+rVV10", "starting_structure": "a measured one from the Crystallography Open Database"}, "ground_state": {"method": "r²SCAN+rVV10", "program": "dft", "energy_above_hull_meV_per_atom": 0, "magnetic_order": "none"}, "notes_on_the_results": {"notes": ["By Löwdin's projections, Cl's p orbital along the axis of Vzz holds 1.93 electrons, and the two across it 1.74 each on average. These counts move charge from anions to cations, so they compare only between sites with like neighbours, and to about 0.03 electron. In our tests an imbalance of under 0.2 electron followed the gradient poorly.", "Where the asymmetry is near 1, Vzz's sign and axis say little."]}, "run_times": {"this_property": ["r²SCAN+rVV10 single point with electric field gradients (10 atoms, 180 k-points): 7 s on 16 vCPUs (AMD EPYC).", "r²SCAN+rVV10 single point (10 atoms, 180 k-points): 7 s on 16 vCPUs (AMD EPYC).", "Together these used 3.7 vCPU-minutes."]}}